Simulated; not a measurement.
{"series": "Core levels of the products of the adsorption of HI on the metals, nitrides and oxides that meet in selective deposition", "what_changes": "the surface", "about": "These values are gathered from the members' own records, and the series may have further members that aren't given here. A pair of members is compared in the methods that have both. The methods disagree on it if two put it in opposite orders, each by more than any stated margin, and it's otherwise too close to tell if one is within that margin. Signs are counted likewise. A percentage is null where the mean size is within the margin. Agreement between methods doesn't show that they're right.", "quantities": [{"quantity": "I 3d5/2 binding energy from the Fermi level, in eV", "methods_and_checks": ["Plane-wave PAW DFT in VASP 6.6.1, as the difference of total energies with and without a core hole, corrected on a surface for the hole's periodic images. Each functional takes the same structure, which r²SCAN+rVV10 in our DFT code relaxed, mostly from a learned potential's proposal. Each element's binding energies are tied to one measured line, so the functionals' agreement on their size shows little, and it's their changes between members that test them. The runs have a frozen core, and on our test molecules r²SCAN's 2p shifts of Al, Si, P and S were on average 6 to 7% larger than all-electron PySCF's, by up to 0.6 eV, and some metals' were off by as large a share or more. A small shift whose initial- and final-state parts nearly cancel can be off by a larger one. A member with unlike atoms of an element gives the sort that its note names. Unless the quantity names an element, that atom can be of another element from one member to the next, as the one that binds comes first. Outside metals each face has its own zero, its vacuum level, so a change of binding energy between faces includes that of their potentials, and spectra wouldn't show it as it stands. Members can differ in their site and coverage, and their own records have the known errors."], "members": [{"member": "bare Cu(111)", "note": "3d5/2 of I, bonded to 3 Cu of the surface; its sort is unchecked against measurements", "r²SCAN": 619.41, "RPBE": 619.49, "PBEsol": 619.45}, {"member": "bare Co(0001)", "note": "3d5/2 of I, bonded to 3 Co of the surface; its sort is unchecked against measurements", "r²SCAN": 619.59, "RPBE": 619.66, "PBEsol": 619.63}, {"member": "bare Ru(0001)", "note": "3d5/2 of I, bonded to 3 Ru of the surface; its sort is unchecked against measurements", "r²SCAN": 619.92, "RPBE": 619.99, "PBEsol": 619.98}, {"member": "Ru(0001), with a quarter layer of O in hcp hollows (2×2)", "note": "3d5/2 of I, bonded to 3 Ru of the surface; its sort is unchecked against measurements", "r²SCAN": 619.7, "RPBE": 619.78, "PBEsol": 619.79}, {"member": "bare Mo(110)", "note": "3d5/2 of I, bonded to 3 Mo of the surface; its sort is unchecked against measurements", "r²SCAN": 620.17, "RPBE": 620.22, "PBEsol": 620.2}, {"member": "bare W(110)", "note": "3d5/2 of I, bonded to 3 W of the surface; its sort is unchecked against measurements", "r²SCAN": 620.29, "RPBE": 620.34, "PBEsol": 620.32}, {"member": "bare TiN(100)", "note": "3d5/2 of I, bonded to Ti of the surface; its sort is unchecked against measurements", "r²SCAN": 619.01, "RPBE": 619.05, "PBEsol": 618.98}], "agreement": {"margin": 0.1, "all methods": {"on_each_member's_sign": {"agree": 7, "disagree": 0}, "on_each_pair's_order": {"agree": 21, "disagree": 0}}, "RPBE against r²SCAN": {"on_each_member's_sign": {"agree": 7, "disagree": 0}, "on_each_pair's_order": {"agree": 21, "disagree": 0}, "mean_difference": 0.0629, "mean_absolute_difference_as_percent_of_the_mean_size": 0.0, "mean_absolute_difference_in_changes_between_members_as_percent_of_their_mean_size": 3.5}, "PBEsol against r²SCAN": {"on_each_member's_sign": {"agree": 7, "disagree": 0}, "on_each_pair's_order": {"agree": 21, "disagree": 0}, "mean_difference": 0.0371, "mean_absolute_difference_as_percent_of_the_mean_size": 0.0, "mean_absolute_difference_in_changes_between_members_as_percent_of_their_mean_size": 7.6}}}, {"quantity": "shift from free HI's I bonded to H, in eV", "methods_and_checks": ["Plane-wave PAW DFT in VASP 6.6.1, as the difference of total energies with and without a core hole, corrected on a surface for the hole's periodic images. Each functional takes the same structure, which r²SCAN+rVV10 in our DFT code relaxed, mostly from a learned potential's proposal. Each element's binding energies are tied to one measured line, so the functionals' agreement on their size shows little, and it's their changes between members that test them. The runs have a frozen core, and on our test molecules r²SCAN's 2p shifts of Al, Si, P and S were on average 6 to 7% larger than all-electron PySCF's, by up to 0.6 eV, and some metals' were off by as large a share or more. A small shift whose initial- and final-state parts nearly cancel can be off by a larger one. A member with unlike atoms of an element gives the sort that its note names. Unless the quantity names an element, that atom can be of another element from one member to the next, as the one that binds comes first. Outside metals each face has its own zero, its vacuum level, so a change of binding energy between faces includes that of their potentials, and spectra wouldn't show it as it stands. Members can differ in their site and coverage, and their own records have the known errors."], "members": [{"member": "bare Cu(111)", "note": "3d5/2 of I, bonded to 3 Cu of the surface; counted from free HI's I bonded to H; its sort is unchecked against measurements", "r²SCAN": -3.3, "RPBE": -3.46, "PBEsol": -3.19}, {"member": "bare Co(0001)", "note": "3d5/2 of I, bonded to 3 Co of the surface; counted from free HI's I bonded to H; its sort is unchecked against measurements", "r²SCAN": -2.96, "RPBE": -3.12, "PBEsol": -2.82}, {"member": "bare Ru(0001)", "note": "3d5/2 of I, bonded to 3 Ru of the surface; counted from free HI's I bonded to H; its sort is unchecked against measurements", "r²SCAN": -2.6, "RPBE": -2.7, "PBEsol": -2.4}, {"member": "Ru(0001), with a quarter layer of O in hcp hollows (2×2)", "note": "3d5/2 of I, bonded to 3 Ru of the surface; counted from free HI's I bonded to H; its sort is unchecked against measurements", "r²SCAN": -2.65, "RPBE": -2.76, "PBEsol": -2.46}, {"member": "bare Mo(110)", "note": "3d5/2 of I, bonded to 3 Mo of the surface; counted from free HI's I bonded to H; its sort is unchecked against measurements", "r²SCAN": -2.75, "RPBE": -2.9, "PBEsol": -2.62}, {"member": "bare W(110)", "note": "3d5/2 of I, bonded to 3 W of the surface; counted from free HI's I bonded to H; its sort is unchecked against measurements", "r²SCAN": -2.36, "RPBE": -2.54, "PBEsol": -2.32}, {"member": "bare TiN(100)", "note": "3d5/2 of I, bonded to Ti of the surface; counted from free HI's I bonded to H; its sort is unchecked against measurements", "r²SCAN": -5.84, "RPBE": -5.88, "PBEsol": -5.68}, {"member": "β-Si₃N₄(0001) with 6.0 NH₂ and 6.0 NH per nm²", "note": "3d5/2 of I (which has no bond to the surface); counted from free HI's I bonded to H; its sort is unchecked against measurements", "r²SCAN": -5.77, "HSE06": -5.8, "PBEsol": -5.63}, {"member": "hydroxylated α-Al₂O₃(0001), with 15.3 bridging OH per nm²", "note": "3d5/2 of I (which has no bond to the surface); counted from free HI's I bonded to H; its sort is unchecked against measurements", "r²SCAN": -4.91, "HSE06": -4.95, "PBEsol": -4.79}, {"member": "hydroxylated monoclinic HfO₂(-111), with 2.3 terminal OH and 2.3 bridging OH per nm²", "note": "3d5/2 of I, bonded to Hf of the surface; counted from free HI's I bonded to H; its sort is unchecked against measurements", "r²SCAN": -3.93, "HSE06": -3.91, "PBEsol": -3.83}], "agreement": {"margin": 0.1, "all methods": {"on_each_member's_sign": {"agree": 10, "disagree": 0}, "on_each_pair's_order": {"agree": 41, "disagree": 0, "too_close_to_tell": 4}}, "PBEsol against r²SCAN": {"on_each_member's_sign": {"agree": 10, "disagree": 0}, "on_each_pair's_order": {"agree": 41, "disagree": 0, "too_close_to_tell": 4}, "mean_difference": 0.133, "mean_absolute_difference_as_percent_of_the_mean_size": 3.6, "mean_absolute_difference_in_changes_between_members_as_percent_of_their_mean_size": 3.5}, "RPBE against r²SCAN": {"on_each_member's_sign": {"agree": 7, "disagree": 0}, "on_each_pair's_order": {"agree": 19, "disagree": 0, "too_close_to_tell": 2}, "mean_difference": -0.129, "mean_absolute_difference_as_percent_of_the_mean_size": 4.0, "mean_absolute_difference_in_changes_between_members_as_percent_of_their_mean_size": 4.9}, "HSE06 against r²SCAN": {"on_each_member's_sign": {"agree": 3, "disagree": 0}, "on_each_pair's_order": {"agree": 3, "disagree": 0}, "mean_difference": -0.0167, "mean_absolute_difference_as_percent_of_the_mean_size": 0.6, "mean_absolute_difference_in_changes_between_members_as_percent_of_their_mean_size": 3.3}}}, {"quantity": "shift from the substrate's own line, of a surface atom that the species has changed, in eV", "methods_and_checks": ["Plane-wave PAW DFT in VASP 6.6.1, as the difference of total energies with and without a core hole, corrected on a surface for the hole's periodic images. Each functional takes the same structure, which r²SCAN+rVV10 in our DFT code relaxed, mostly from a learned potential's proposal. Each element's binding energies are tied to one measured line, so the functionals' agreement on their size shows little, and it's their changes between members that test them. The runs have a frozen core, and on our test molecules r²SCAN's 2p shifts of Al, Si, P and S were on average 6 to 7% larger than all-electron PySCF's, by up to 0.6 eV, and some metals' were off by as large a share or more. A small shift whose initial- and final-state parts nearly cancel can be off by a larger one. A member with unlike atoms of an element gives the sort that its note names. Unless the quantity names an element, that atom can be of another element from one member to the next, as the one that binds comes first. Outside metals each face has its own zero, its vacuum level, so a change of binding energy between faces includes that of their potentials, and spectra wouldn't show it as it stands. Members can differ in their site and coverage, and their own records have the known errors."], "members": [{"member": "bare Cu(111)", "note": "2p3/2 of surface Cu bonded to 9 Cu, and to I of the species; its sort is unchecked against measurements", "r²SCAN": -0.1, "RPBE": -0.11, "PBEsol": -0.11}, {"member": "bare Co(0001)", "note": "2p3/2 of surface Co bonded to 9 Co, and to I of the species; its own record has a doubt; its sort is unchecked against measurements", "r²SCAN": -0.15, "RPBE": -0.19, "PBEsol": -0.2}, {"member": "bare Ru(0001)", "note": "3d5/2 of surface Ru bonded to 9 Ru, and to I of the species; its sort is unchecked against measurements", "r²SCAN": -0.3, "RPBE": -0.28, "PBEsol": -0.26}, {"member": "Ru(0001), with a quarter layer of O in hcp hollows (2×2)", "note": "3d5/2 of surface Ru bonded to O and 9 Ru, and to I of the species; its sort is unchecked against measurements", "r²SCAN": 0.16, "RPBE": 0.15, "PBEsol": 0.16}, {"member": "bare Mo(110)", "note": "3d5/2 of surface Mo bonded to 10 Mo, and to I of the species; its sort is unchecked against measurements", "r²SCAN": -0.22, "RPBE": -0.23, "PBEsol": -0.23}, {"member": "bare W(110)", "note": "4f7/2 of surface W bonded to 10 W, and to I of the species; its sort is unchecked against measurements", "r²SCAN": -0.23, "RPBE": -0.22, "PBEsol": -0.21}, {"member": "bare TiN(100)", "note": "2p3/2 of surface Ti bonded to 5 N, and to I of the species; its sort is unchecked against measurements", "r²SCAN": 0.35, "RPBE": 0.28, "PBEsol": 0.27}, {"member": "β-Si₃N₄(0001) with 6.0 NH₂ and 6.0 NH per nm²", "note": "1s of surface N bonded to 3 H and Si; its sort is unchecked against measurements", "r²SCAN": 3.58, "HSE06": 3.62, "PBEsol": 3.34}, {"member": "hydroxylated α-Al₂O₃(0001), with 15.3 bridging OH per nm²", "note": "1s of surface O bonded to 2 H and 2 Al; its sort is unchecked against measurements", "r²SCAN": 3.28, "HSE06": 3.31, "PBEsol": 3.07}, {"member": "hydroxylated monoclinic HfO₂(-111), with 2.3 terminal OH and 2.3 bridging OH per nm²", "note": "4f7/2 of surface Hf bonded to 6 O, and to I of the species; its sort is unchecked against measurements", "r²SCAN": 0.02, "HSE06": 0.03, "PBEsol": 0.02}], "agreement": {"margin": 0.1, "all methods": {"on_each_member's_sign": {"agree": 8, "disagree": 0, "too_close_to_tell": 2}, "on_each_pair's_order": {"agree": 37, "disagree": 0, "too_close_to_tell": 8}}, "PBEsol against r²SCAN": {"on_each_member's_sign": {"agree": 8, "disagree": 0, "too_close_to_tell": 2}, "on_each_pair's_order": {"agree": 37, "disagree": 0, "too_close_to_tell": 8}, "mean_difference": -0.054, "mean_absolute_difference_as_percent_of_the_mean_size": 7.9, "mean_absolute_difference_in_changes_between_members_as_percent_of_their_mean_size": 7.4}, "RPBE against r²SCAN": {"on_each_member's_sign": {"agree": 6, "disagree": 0, "too_close_to_tell": 1}, "on_each_pair's_order": {"agree": 14, "disagree": 0, "too_close_to_tell": 7}, "mean_difference": -0.0157, "mean_absolute_difference_as_percent_of_the_mean_size": 11.3, "mean_absolute_difference_in_changes_between_members_as_percent_of_their_mean_size": 13.0}, "HSE06 against r²SCAN": {"on_each_member's_sign": {"agree": 2, "disagree": 0, "too_close_to_tell": 1}, "on_each_pair's_order": {"agree": 3, "disagree": 0}, "mean_difference": 0.0267, "mean_absolute_difference_as_percent_of_the_mean_size": 1.2, "mean_absolute_difference_in_changes_between_members_as_percent_of_their_mean_size": 0.8}}}, {"quantity": "I 3d5/2 binding energy from the clean face's vacuum level, in eV", "methods_and_checks": ["Plane-wave PAW DFT in VASP 6.6.1, as the difference of total energies with and without a core hole, corrected on a surface for the hole's periodic images. Each functional takes the same structure, which r²SCAN+rVV10 in our DFT code relaxed, mostly from a learned potential's proposal. Each element's binding energies are tied to one measured line, so the functionals' agreement on their size shows little, and it's their changes between members that test them. The runs have a frozen core, and on our test molecules r²SCAN's 2p shifts of Al, Si, P and S were on average 6 to 7% larger than all-electron PySCF's, by up to 0.6 eV, and some metals' were off by as large a share or more. A small shift whose initial- and final-state parts nearly cancel can be off by a larger one. A member with unlike atoms of an element gives the sort that its note names. Unless the quantity names an element, that atom can be of another element from one member to the next, as the one that binds comes first. Outside metals each face has its own zero, its vacuum level, so a change of binding energy between faces includes that of their potentials, and spectra wouldn't show it as it stands. Members can differ in their site and coverage, and their own records have the known errors."], "members": [{"member": "β-Si₃N₄(0001) with 6.0 NH₂ and 6.0 NH per nm²", "note": "3d5/2 of I (which has no bond to the surface); its sort is unchecked against measurements", "r²SCAN": 621.79, "HSE06": 621.76, "PBEsol": 621.93}, {"member": "hydroxylated α-Al₂O₃(0001), with 15.3 bridging OH per nm²", "note": "3d5/2 of I (which has no bond to the surface); its sort is unchecked against measurements", "r²SCAN": 622.66, "HSE06": 622.61, "PBEsol": 622.77}, {"member": "hydroxylated monoclinic HfO₂(-111), with 2.3 terminal OH and 2.3 bridging OH per nm²", "note": "3d5/2 of I, bonded to Hf of the surface; its sort is unchecked against measurements", "r²SCAN": 623.63, "HSE06": 623.65, "PBEsol": 623.73}], "agreement": {"margin": 0.1, "all methods": {"on_each_member's_sign": {"agree": 3, "disagree": 0}, "on_each_pair's_order": {"agree": 3, "disagree": 0}}, "HSE06 against r²SCAN": {"on_each_member's_sign": {"agree": 3, "disagree": 0}, "on_each_pair's_order": {"agree": 3, "disagree": 0}, "mean_difference": -0.02, "mean_absolute_difference_as_percent_of_the_mean_size": 0.0, "mean_absolute_difference_in_changes_between_members_as_percent_of_their_mean_size": 3.8}, "PBEsol against r²SCAN": {"on_each_member's_sign": {"agree": 3, "disagree": 0}, "on_each_pair's_order": {"agree": 3, "disagree": 0}, "mean_difference": 0.117, "mean_absolute_difference_as_percent_of_the_mean_size": 0.0, "mean_absolute_difference_in_changes_between_members_as_percent_of_their_mean_size": 2.2}}}]}